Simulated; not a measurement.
{"formula": "FePS", "space_group": "P2_1/c", "property": "point defect", "of": {"defect": "F on S's site"}, "method": {"name": "r²SCAN supercell at one k-point, searched from several starting structures in PBEsol, corrected for its size, and set against HSE06's band edges", "program": "VASP 6.6.1, with our DFT code for the band edges and the permittivity, and pydefect 0.10.1 for the correction", "known_error": "Twenty donors' levels were 0.15 eV from measured ones on average, but the seven deeper than 0.1 eV were 0.4 off and the worst 1.4; formation energies were 0.5 eV off for Schottky and Frenkel pairs, nearly all in halides, and a like calculation of neutral oxygen vacancies was 0.8 eV off."}, "notes": ["Charges from +1 to −1 were calculated, in a supercell of 72 atoms whose images lie 10.5 Å apart. There, at one mean-value k-point, away from Γ, VASP relaxed ten defect structures with PBEsol, and then, with r²SCAN, the best at each charge that the defect held. A relaxation stops, often at its first step in the second functional, once it is predicted to gain under 4 meV more in the first or 8 meV in the second, and that gain is counted. One that runs out of steps may have up to 50 meV left. The size correction (after Kumagai and Oba) uses a static permittivity of 27 to 31 by axis.", "F₂ is taken as no richer than at 1000 K and 1 bar, and all else is at 0 K.", "Only the nearest neighbours are listed, so longer bonds may be left out. HSE06 may make the gap of a non-magnetic compound of Fe far too wide, as it does pyrite's by over 1 eV, so levels may lie nearer one edge or both than is given. The edges' error also passes into the formation energies of charged states, and of those with a shallow or localised carrier."], "caution": "The crystal's structure or ground state is in some doubt; see the notes after the results.", "values": {"host_band_gap_eV": 1.2, "stable_charges": [1, 0], "transition_levels": [{"charges": "+1/0", "above_valence_band_eV": 0.55, "below_conduction_band_eV": 0.65}], "formation_energy_with_fermi_level_at_valence_band_top_eV": {"+1": 1.81, "0": 2.36, "-1": 3.7}, "formation_energy_with_fermi_level_in_mid_gap_eV": 2.36, "growth_for_these_energies": {"favours_the_defect": "most", "chemical_potentials_from_elements_at_0_K_eV": {"F": -3.32, "S": -0.38}, "in_equilibrium_with": ["the phases into which the crystal would decompose, in its place", "solid FeP₂ from the Materials Project", "solid FeS₂ from the Materials Project", "solid Fe₄S₅ from Alexandria", "solid PSF₃ (structure by analogy)"]}, "unpaired_electrons": {"+1": 0, "0": 1}, "capture_of_a_carrier": {"charge_before": 1, "captures": "electron", "zero_phonon_line_eV": 0.65, "relaxation_energy_eV": 0.2, "mean_phonon_energy_meV": 41, "huang_rhys_factor": 5.0, "classical_barrier_to_nonradiative_capture_eV": 0.24, "emission_peak_if_radiative_eV": 0.44, "emission_width_at_300_K_eV": 0.27}}, "structure": {"cell": {"a": 5.5, "b": 5.489, "c": 5.544, "beta": 111.11}, "sites": [["Fe", "4e", 0.2235, 0.0008, 0.2075], ["P", "4e", 0.3524, 0.6264, 0.1266], ["S", "4e", 0.1596, 0.1255, 0.8162]], "relaxed_in": "r²SCAN", "starting_structure": "a calculated one from the Materials Project"}, "ground_state": {"method": "r²SCAN", "program": "our DFT code", "energy_above_hull_meV_per_atom": 37, "magnetic_order": "none"}, "notes_on_the_results": {"notes": ["Aligned by the mean electrostatic potential, HSE06's valence-band top lies 0.45 eV below r²SCAN's, and its conduction-band bottom 0.09 eV above r²SCAN's, whose gap is 0.65 eV with the supercell's settings. Unless it is said below, a deep level stays put while those edges move, so its depth changes by that edge's shift.", "No negative state was found to be stable in the gap (though the crossing (0/−1) lies only 0.14 eV inside the conduction band).", "At a charge of +1, it has 3 Fe at 2.04 to 2.27 Å, where S had 3 Fe at 2.19 Å and 1 P at 2.22 Å (of which 1 P is now 2.57 Å away). At a charge of 0, with one unpaired electron and 67% of the atoms' spin on two Fe, it has 3 Fe at 2.14 to 2.24 Å and 1 P at 2.54 Å, where S had 3 Fe at 2.19 Å and 1 P at 2.22 Å.", "These energies put the crystal 15 meV per atom above its competing phases of other formulas, which is within the functional's error, so it is taken as level with them, which narrows the chemical potentials' range or fixes them.", "At a charge of +1 the defect can capture an electron from the conduction-band bottom, which frees 0.65 eV. The atoms then move, by 1.1 amu^½ Å in mass-weighted distance, and give 0.20 eV to phonons, so the emission peaks at 0.44 eV. Of that relaxation, 0.03 eV is the correction for the cell's size, mostly for the ions' polarisation beyond it. The motion and its forces are only those within the cell. By the forces that set off that motion, the phonons' mean energy is 41 meV, and so the Huang–Rhys factor is 5.0. That makes the band 0.22 eV wide at half its height in the cold, and 0.27 eV at 300 K. The two states' parabolas cross 0.24 eV up, which is the classical barrier to capture without light. Any error in HSE06's gap passes into these energies. Stiff modes rule the phonons' mean energy, so the Huang–Rhys factor is a lower bound. In our tests in GaN, this method's emission peaks were 0.15 to 0.9 eV too low.", "The remaining notes are on the crystal's structure and ground state.", "The crystal lies 37 meV per atom above another structure of this formula, one from our own calculations in space group P2_1/c too but with its atoms arranged differently.", "At its size, the gap in r²SCAN is typically 20 to 40% too narrow, by our tests, and can be under half the real one."]}, "run_times": {"this_property": ["Our DFT code, r²SCAN single point (12 atoms, 72 k-points): 7 s on 4 vCPUs (AMD EPYC).", "Our DFT code, HSE06 single point with band energies (12 atoms, 96 k-points, bands at 4 k-points): 2.2 min on 16 vCPUs (AMD EPYC).", "Our DFT code, r²SCAN single point with band energies (12 atoms, 144 k-points, bands at 4 k-points): 12 s on 4 vCPUs (AMD EPYC).", "Our DFT code, r²SCAN DFPT Γ-point phonons, permittivity and Born charges with their ground state (12 atoms, 150 k-points, further k-points of its own for the field's response): 37 s on 16 vCPUs (AMD EPYC).", "pydefect, finite-size charge corrections, 11 runs: 2 to 3 s each on 4 vCPUs (AMD EPYC), summing to 24 s.", "Its runs, timed or not, include those on the perfect crystal, and any on an element, but not those behind its hull of competing phases."]}}